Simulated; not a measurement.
{"formula": "Sc3CrO6", "space_group": "R-3", "property": "relaxed structure and ground state", "method": {"name": "r²SCANh", "program": "dft", "in_general": "The crystal is relaxed with density functional theory in a plane-wave PAW code, using r²SCANh, a hybrid of r²SCAN with a tenth of exact exchange, with spin. DFT starts from a learned potential's guess (PET-MAD or PET-OMat) where that lies near the starting structure, and from the starting structure too where the guess goes far. A few collinear magnetic orders are tried wherever a moment survives, and the relaxation keeps the starting symmetry unless such an order lowers it. All this is at 0 K, for perfectly ordered crystals, without zero-point energy, spin–orbit coupling, a Hubbard U or long-range dispersion forces. Here r²SCAN relaxes each crystal first and searches its magnetic orders. r²SCANh then relaxes it again on a coarser k-mesh, and its energy is corrected to the usual mesh by the change that r²SCAN shows between the two. That leaves an error of about 2 meV per atom in an insulator, and up to 20 in a metal. Where both functionals give a crystal no moments and a gap of over 0.15 eV, and r²SCAN shows that the coarser mesh displaces its structure, that is corrected in the same way."}, "structure": {"cell": {"a": 8.754, "c": 10.202}, "sites": [["Sc", "18f", 0.0427, 0.2673, 0.2049], ["Cr", "3a", 0, 0, 0], ["Cr", "3b", 0, 0, 0.5], ["O", "18f", 0.0249, 0.2084, 0.4009], ["O", "18f", 0.0273, 0.1866, 0.8788]], "relaxed_in": "r²SCANh", "starting_structure": "a calculated one from the Alexandria database", "before_relaxation": {"space_group": "R-3", "cell": {"a": 8.86, "c": 10.345}, "sites": [["Sc", "18f", 0.0423, 0.267, 0.2058], ["Cr", "3a", 0, 0, 0], ["Cr", "3b", 0, 0, 0.5], ["O", "18f", 0.025, 0.2104, 0.4011], ["O", "18f", 0.0273, 0.1868, 0.8772]]}}, "values": {"volume_Å3_per_atom": 11.28, "density_g_per_cm3": 4.16, "formation_energy_eV_per_atom": -3.561, "band_gap_eV": 4.43, "least_direct_gap_eV": 4.46, "magnetic_order": "antiferromagnetic", "net_spin_moment_μB_per_formula_unit": 0.0, "largest_atomic_spin_moment_μB": 2.46}, "notes_on_the_results": {"notes": ["Relaxed Sc₃CrO₆: space group R-3, 20 atoms in the primitive cell, 11.28 Å³ per atom, 4.16 g/cm³", "Neighbours: Sc has 6 O at 2.05 to 2.17 Å. Cr1 has 6 O at 1.97 Å [CrO₆ octahedron, angles 85 to 95°]. Cr2 has 6 O at 2.00 Å [CrO₆ octahedron, angles 83 to 97°]. O1 has 1 Cr at 2.00 Å and 3 Sc (1 at 2.05 and 2 at 2.17 Å). O2 has 1 Cr at 1.97 Å and 3 Sc (1 at 2.09, 1 at 2.10 and 1 at 2.13 Å). The shortest Sc–Cr distance is 3.02 Å and Sc–Sc 3.23 Å.", "Formation energy: −3.561 eV per atom, from hcp Sc (space group P6_3/mmc, ferromagnetic in the lowest state that our search found in r²SCANh, unlike the real metal; the moments lower it by about 75 meV per atom), antiferromagnetic bcc Cr (space group Im-3m) and O₂ molecules.", "Magnetism: undecided, since r²SCANh can't rank its best parallel and opposed orders. The results here are for the one that is antiferromagnetic, with no net moment. Spins are opposed in half of the Cr1–Cr2 pairs at 5.10 Å and in half at 5.33 Å. The spins form (001) layers 1.7 Å apart, two up and two down. The moments within atomic spheres, whose radii are about 0.4 of each atom's shortest bond and so grow with it, are Cr1 ±2.40, Cr2 ±2.46 μB. r²SCAN searched the magnetic orders from seven collinear starts, and its best with opposed spins was then relaxed in r²SCANh, as were parallel spins. In r²SCANh it lies 0.3 meV per Cr below them, which is too little to rank them. The order that can't be ranked against this one has a net moment. In r²SCAN itself, the best order with opposed spins lies 0.6 meV per Cr below parallel spins.", "r²SCAN had relaxed the crystal to 11.34 Å³ per atom.", "Band gap (r²SCANh): 4.43 eV, indirect. The least direct gap is 4.46 eV. That is in the zone of the magnetic cell, which is twice as large as the crystal's primitive cell and folds its bands. On this structure r²SCAN's gap is 3.05 eV, and its least direct gap is 3.07 eV."]}, "run_times": {"this_calculation": ["The learned potential PET-OMat, first guess at the structure, which DFT may not use (20 atoms): 12 s on 4 vCPUs (AMD EPYC).", "r²SCAN single point, 7 runs: from 7 s (20 atoms, 32 k-points, light settings) to 20 s (40 atoms, 16 k-points, spin-polarised, light settings) on 4 vCPUs, summing to 80 s.", "r²SCAN single point, 10 runs (spin-polarised): from 6 s (20 atoms, 196 k-points) to 37 s (40 atoms, 98 k-points) on 16 vCPUs, summing to 2.7 min.", "r²SCAN relaxation (20 atoms, 54 k-points, spin-polarised, 4 steps): 5 s on 16 vCPUs (AMD EPYC).", "r²SCANh single point, 2 runs (spin-polarised): 17 s (20 atoms, 16 k-points) and 64 s (40 atoms, 2×2×2 k-mesh) on 16 vCPUs.", "PBEsol+U single point, 2 runs (spin-polarised): 7 s (20 atoms, 3×3×3 k-mesh) and 16 s (40 atoms, 9 k-points) on 4 vCPUs (Intel Xeon).", "r²SCANh single point, 2 runs (spin-polarised): 1.9 min (20 atoms, 16 k-points) and 2.1 min (40 atoms, 2×2×2 k-mesh) on 16 vCPUs (AMD EPYC).", "r²SCANh relaxation, 2 runs (spin-polarised, 5 steps): 42 s (20 atoms, 16 k-points) and 96 s (40 atoms, 2×2×2 k-mesh) on 16 vCPUs (AMD EPYC).", "r²SCAN single point with band energies, 2 runs (40 atoms, 98 k-points, spin-polarised): 54 s (bands at 41 k-points) and 84 s (bands at 44 k-points) on 16 vCPUs (AMD EPYC).", "r²SCANh single point with band energies (40 atoms, 16 k-points, bands at 2 k-points, spin-polarised): 3.1 min on 16 vCPUs (Intel Xeon).", "Together these used 4.3 vCPU-hours."]}}